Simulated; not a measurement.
{"formula": "CuP10", "space_group": "P-1", "property": "point defect", "of": {"defect": "P vacancy", "site": ["P", "2i", 0.1725, 0.1276, 0.0086]}, "method": {"name": "r²SCAN+rVV10 supercell at one k-point, searched from several starting structures in PBEsol, corrected for its size, and set against HSE06's band edges", "program": "VASP 6.6.1, with our DFT code for the band edges and the permittivity, and pydefect 0.10.1 for the correction"}, "notes": ["The remaining notes are on the crystal's structure and ground state.", "The gap in r²SCAN+rVV10 is typically 20 to 30% too narrow, by our tests."], "caution": "Some of these results are doubtful; see the notes after them.", "structure": {"cell": {"a": 7.114, "b": 11.495, "c": 11.83, "alpha": 68.08, "beta": 83.5, "gamma": 84.02}, "sites": [["Cu", "2i", 0.2294, 0.1176, 0.468], ["Cu", "2i", 0.2262, 0.823, 0.7524], ["P", "2i", 0.0542, 0.3203, 0.9201], ["P", "2i", 0.0547, 0.5482, 0.6916], ["P", "2i", 0.0619, 0.8305, 0.462], ["P", "2i", 0.0672, 0.1018, 0.2005], ["P", "2i", 0.1626, 0.8968, 0.2638], ["P", "2i", 0.1672, 0.6307, 0.5004], ["P", "2i", 0.1725, 0.1276, 0.0086], ["P", "2i", 0.1848, 0.355, 0.7338], ["P", "2i", 0.2258, 0.4393, 0.9776], ["P", "2i", 0.2491, 0.2044, 0.259], ["P", "2i", 0.2504, 0.9054, 0.5453], ["P", "2i", 0.239, 0.6117, 0.795], ["P", "2i", 0.4796, 0.4271, 0.2918], ["P", "2i", 0.4892, 0.6497, 0.0567], ["P", "2i", 0.4766, 0.9063, 0.2677], ["P", "2i", 0.4881, 0.1594, 0.5327], ["P", "2i", 0.4794, 0.6381, 0.5127], ["P", "2i", 0.4849, 0.1471, 0.0131], ["P", "2i", 0.4925, 0.8862, 0.7923], ["P", "2i", 0.5002, 0.6278, 0.2487]], "relaxed_in": "r²SCAN+rVV10", "starting_structure": "a calculated one from the Materials Project"}, "values": {"host_band_gap_eV": 1.67, "stable_charges": null, "transition_levels": [{"charges": "+1/0", "above_valence_band_eV": null, "below_conduction_band_eV": null}, {"charges": "0/-1", "above_valence_band_eV": 0.43, "below_conduction_band_eV": 1.24}], "formation_energy_with_fermi_level_at_valence_band_top_eV": {"+1": null, "0": 2.12, "-1": 2.55}, "formation_energy_with_fermi_level_in_mid_gap_eV": 1.71, "growth_for_these_energies": {"favours_the_defect": "most", "chemical_potentials_from_elements_at_0_K_eV": {"P": -0.01}, "in_equilibrium_with": ["solid Cu₂P₇ from the Materials Project"]}, "opposite_growth": {"chemical_potentials_from_elements_at_0_K_eV": {"P": 0.0}, "in_equilibrium_with": ["elemental P"], "adds_to_formation_energy_eV": 0.01}, "unpaired_electrons": {"+1": 0, "0": 1, "-1": 0}}, "ground_state": {"method": "r²SCAN+rVV10", "program": "our DFT code", "energy_above_hull_meV_per_atom": 0, "magnetic_order": "none"}, "notes_on_the_results": {"notes": ["Charges from +3 to −1 were calculated, in a supercell of 88 atoms whose images lie 12.9 Å apart. There, at one mean-value k-point, away from Γ, VASP relaxed 17 defect structures with PBEsol, and then, with r²SCAN+rVV10, the best at each charge that the defect held. A relaxation stops, often at its first step in the second functional, once it is predicted to gain under 4 meV more in the first or 8 meV in the second, and that gain is counted. One that runs out of steps may have up to 50 meV left. The size correction (after Kumagai and Oba) uses a static permittivity of 7.8 to 12.4 by axis. Of three sites it is on the one that is lowest at a charge of +1, by 0.46 and 0.95 eV in PBEsol. Its other charges were started only there, and on another site its levels may differ. Of the 20 sites that P has, only three were calculated.", "Aligned by the mean electrostatic potential, HSE06's valence-band top lies 0.31 eV below r²SCAN+rVV10's, and its conduction-band bottom 0.20 eV above r²SCAN+rVV10's, whose gap is 1.15 eV with the supercell's settings. Unless it is said below, a deep level stays put while those edges move, so its depth changes by that edge's shift.", "At a charge of 0 the hole has a wide orbital made of the band's own states, so that hole's energy is counted from the valence-band top, and moves with it from r²SCAN to HSE06.", "At a charge of +1, one P atom nearby moves 1.0 Å, to lie between two empty sites, and then has 3 P at 2.23 to 2.32 Å, while one other P atom moves 0.8 Å away from the site. At a charge of 0, with one unpaired electron and 49% of the atoms' spin on two P and one Cu, one P atom nearby moves 1.9 Å, into the empty site (so that the vacancy is then on that atom's site), and then has 3 P at 2.25 to 2.28 Å. At a charge of −1, one P atom nearby moves 1.9 Å, into the empty site (so that the vacancy is then on that atom's site), and then has 3 P at 2.27 Å.", "The following capture's numbers are only for information, and aren't settled, since a carrier has a wide orbital, which so small a cell confines. At a charge of 0 the defect can capture an electron from the conduction-band bottom, which frees 1.25 eV. The atoms then move, by 2.1 amu^½ Å in mass-weighted distance, and give 0.16 eV to phonons, so the emission peaks at 1.08 eV. By the forces that set off that motion, the phonons' mean energy is 32 meV, and so the Huang–Rhys factor is 5.2. That makes the band 0.17 eV wide at half its height in the cold, and 0.23 eV at 300 K. The two states' parabolas cross 1.8 eV up, which is the classical barrier to capture without light. Any error in HSE06's gap passes into these energies.", "This method gives each carrier all of its band edge's move from r²SCAN to HSE06, or none of it, though a carrier may really take a part. Carriers that several atoms near the defect share are given none, which may leave the calculated state too low at a charge of +1. So the energy at a charge of +1 turns on that, and isn't settled. That leaves the list of stable charges and the level (+1/0) unsettled.", "These numbers aren't settled, and are only for information. The charges that came out stable are +1, 0 and −1. With the Fermi level at the valence-band top, the formation energy came out at 1.85 eV at a charge of +1. Counted from the valence-band top, the runs put the level (+1/0) at 0.27 eV.", "At a charge of 0 and −1 the vacancy has moved from the site that is named to a neighbouring one, which may be of another kind. Only the nearest neighbours are listed, so longer bonds may be left out."], "on_the_method": {"known_error": "This sort of defect wasn't checked systematically, but donors' levels deeper than 0.1 eV were 0.4 eV from measured ones on average, and anion vacancies' 0.6 eV; formation energies were 0.5 eV off for Schottky and Frenkel pairs, nearly all in halides, and a like calculation of neutral oxygen vacancies was 0.8 eV off."}}, "run_times": {"this_property": ["Our DFT code, r²SCAN single point, 2 runs (44 atoms): 15 s (12 k-points) and 27 s (54 k-points) on 16 vCPUs (AMD EPYC).", "Our DFT code, r²SCAN single point with band energies, 3 runs (44 atoms, 12 k-points): from 28 s (bands at 45 k-points) to 51 s (bands at 84 k-points) on 16 vCPUs (AMD EPYC), summing to 1.9 min.", "Our DFT code, HSE06 single point with band energies (44 atoms, 8 k-points, bands at 5 k-points): 7.0 min on 32 vCPUs (AMD EPYC).", "Our DFT code, r²SCAN single point with band energies (44 atoms, 24 k-points, bands at 4 k-points): 15 s on 16 vCPUs (AMD EPYC).", "Our DFT code, r²SCAN DFPT Γ-point phonons, permittivity and Born charges with their ground state (44 atoms, 36 k-points, further k-points of its own for the field's response): 10 min on 16 vCPUs (AMD EPYC).", "pydefect, finite-size charge corrections, 18 runs: 2 to 3 s each on 4 vCPUs, summing to 42 s.", "Its runs, timed or not, include those on the perfect crystal, and any on an element, but not those behind its hull of competing phases."]}}